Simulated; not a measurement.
{"formula": "Al5As3S3", "space_group": "Pmm2", "property": "point defect", "of": {"defect": "Si on Al's site", "site": ["Al", "1a", 0, 0, 0]}, "method": {"name": "HSE06 supercell at one k-point, with the atoms held where r²SCAN left them after a search in PBEsol, and corrected for its size", "program": "VASP 6.6.1, with our DFT code for the band gap and the permittivities, and pydefect 0.10.1 for the correction"}, "notes": ["Only the nearest neighbours are listed, so longer bonds may be left out.", "The remaining notes are on the crystal's structure and ground state.", "The gap in r²SCAN is typically 20 to 30% too narrow, by our tests."], "caution": "Some of these results are doubtful; see the notes after them.", "structure": {"cell": {"a": 3.878, "b": 11.617, "c": 5.583}, "sites": [["Al", "1a", 0, 0, 0], ["Al", "2g", 0, 0.3462, 0.0311], ["Al", "2h", 0.5, 0.1755, 0.5045], ["As", "1c", 0.5, 0, 0.2621], ["As", "2g", 0, 0.178, 0.7641], ["S", "1b", 0, 0.5, 0.8066], ["S", "2h", 0.5, 0.3367, 0.2687]], "relaxed_in": "r²SCAN", "starting_structure": "a calculated one, made by putting other elements into a structure from the Materials Project or the Crystallography Open Database and relaxing it with the learned potential PET-OMat"}, "values": {"host_band_gap_eV": 2.31, "stable_charges": null, "transition_levels": [{"charges": "+1/-1", "above_valence_band_eV": null, "below_conduction_band_eV": null}]}, "ground_state": {"method": "r²SCAN", "program": "our DFT code", "energy_above_hull_meV_per_atom": 25, "magnetic_order": "none"}, "notes_on_the_results": {"notes": ["Charges from +1 to −1 were calculated, in a supercell of 55 atoms whose images lie 9.6 Å apart. There, at one mean-value k-point, away from Γ, VASP relaxed 14 defect structures with PBEsol, and then, with r²SCAN, the best at each charge that the defect held. A relaxation stops, often at its first step in the second functional, once it is predicted to gain under 4 meV more in the first or 8 meV in the second, and that gain is counted. One that runs out of steps may have up to 50 meV left. The size correction (after Kumagai and Oba) uses a static permittivity of 8.0 to 9.6 by axis. Of three sites it is on the one that is lowest at a charge of +1, by 0.18 and 0.58 eV in PBEsol. Its other charges were started only there, and on another site its levels may differ.", "VASP then ran HSE06 on three of the defect's structures and on the perfect cell, with the atoms held. Those are the states that were stable in r²SCAN or might become so, and the hybrid hasn't tested any other charge. The valence-band top is the perfect cell's highest level, moved by r²SCAN's step from its k-point to the true top, and the gap of 2.3 eV is HSE06's by our DFT code.", "As the Fermi level rises through the gap, the defect's charge seems to go from +1 to −1. (+1/−1) isn't settled: at a charge of 0, the study in r²SCAN, with self-interaction taken out, traps its electron, and the hybrid binds it less than that study does, and by under 0.6 eV if at all, on a structure from that study. Whatever that state's energy, the charges +1 and −1 cross 2.13 eV above the valence-band top and 0.18 eV below the conduction-band bottom, so the donor level is at least that deep. The charge of −1 may not be stable at all, since the state at a charge of 0 may lie lower.", "Counting from the valence-band top, the study from r²SCAN's energies, in the same gap, has (+1/0) at 1.97 eV; (0/−1) unsettled at 2.26 eV. That study's energy at a charge of 0 isn't plain r²SCAN's, whose self-interaction tends to spread a carrier. The trapped electron's energy is taken from its orbital, as calculated in the same structure without that carrier. Not all of that study's levels are settled.", "At a charge of +1, it has 4 As at 2.36 to 2.40 Å, where Al had 4 As at 2.44 Å. At a charge of −1, it has 3 As at 2.41 Å and 1 Al at 2.76 Å, where Al had 4 As at 2.44 Å (of which 1 As is now 3.55 Å away), and lies 1.3 Å off the site.", "With self-interaction taken out, the study in r²SCAN traps an electron 0.33 eV from the conduction-band bottom, at a charge of 0. Methods can differ by half an eV or more on such a carrier, even on one structure.", "These further numbers aren't settled. A state at a charge of 0 isn't counted, since a carrier is bound less than in r²SCAN with its self-interaction taken out. If it is counted, then by HSE06's own states, at +1, 0 and −1, the metastable (+1/0) lies 0.03 eV below the conduction-band bottom."], "on_the_method": {"known_error": "Twenty donors' levels were 0.13 eV from measured ones on average, but the eight deeper than 0.1 eV were 0.3 off and the worst 1.2."}}, "run_times": {"this_property": ["Our DFT code, r²SCAN single point (11 atoms, 32 k-points): 7 s on 4 vCPUs (AMD EPYC).", "Our DFT code, HSE06 single point with band energies (11 atoms, 32 k-points, bands at 4 k-points): 83 s on 16 vCPUs (AMD EPYC).", "Our DFT code, r²SCAN single point with band energies (11 atoms, 72 k-points, bands at 4 k-points): 14 s on 4 vCPUs (AMD EPYC).", "Our DFT code, r²SCAN DFPT Γ-point phonons, permittivity and Born charges with their ground state (11 atoms, 64 k-points, further k-points of its own for the field's response): 47 s on 16 vCPUs (AMD EPYC).", "pydefect, finite-size charge corrections, 18 runs: 2 to 3 s each on 4 vCPUs, summing to 38 s.", "Its runs, timed or not, include those on the perfect crystal, and the semilocal search for the defect's structures."]}}